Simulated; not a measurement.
{"formula": "Zn2SnSiAs4", "space_group": "I-4", "property": "self-trapping of a carrier as a small polaron", "of": {"carrier": "electron"}, "method": {"name": "r²SCAN supercell at one k-point, searched from several distortions in PBEsol, with the carrier's self-interaction avoided by taking its energy from an orbital of the distorted, neutral cell and its forces from a run with a twentieth of it", "program": "VASP 6.6.1, with our DFT code for the permittivities", "known_error": "In 34 cases in oxides and halides, of which only three were free holes, it agreed with measurement on whether a carrier traps itself."}, "notes": ["A starting distortion around a single atom was calculated for Sn and Zn, and for no other element.", "Only a few of the crystal's bonds and sites were distorted, so a trap elsewhere isn't ruled out.", "The values leave out spin–orbit coupling."], "values": {"trapping_energy_eV": 0.0}, "structure": {"cell": {"a": 5.733, "c": 11.356}, "sites": [["Zn", "2a", 0, 0, 0], ["Zn", "2c", 0, 0.5, 0.25], ["Sn", "2b", 0, 0, 0.5], ["Si", "2d", 0, 0.5, 0.75], ["As", "8g", 0.2297, 0.2454, 0.8672]], "relaxed_in": "r²SCAN", "starting_structure": "a calculated one from the Open Quantum Materials Database"}, "ground_state": {"method": "r²SCAN", "program": "our DFT code", "energy_above_hull_meV_per_atom": 7, "magnetic_order": "none"}, "notes_on_the_results": {"notes": ["The supercell has 48 atoms, and its images lie 10.7 Å apart. In that cell, at one mean-value k-point, away from Γ, VASP relaxed three starting distortions with PBEsol, in which none bound the electron, and then the likeliest of them with r²SCAN. In r²SCAN, at that k-point, the undistorted cell's lowest empty orbital is 52% on As, 35% on Sn and 10% on Zn, counting only what lies within spheres about the atoms, which would miss much of it if it is s-like.", "No self-trapped electron was found. From the likeliest starting structure it spread too far to count as localised in both functionals, even when the forces that it exerts on the atoms were artificially increased. So the trapping energy is given as 0. A large polaron, wider than the cell, isn't ruled out.", "The remaining notes are on the crystal's structure and ground state.", "At its size, the gap in r²SCAN is typically 20 to 40% too narrow, by our tests, and can be under half the real one."]}, "run_times": {"this_property": ["Our DFT code, r²SCAN single point (8 atoms, 4×4×4 k-mesh): 9 s on 4 vCPUs (AMD EPYC).", "Our DFT code, r²SCAN DFPT Γ-point phonons, permittivity and Born charges with their ground state (8 atoms, 128 k-points, further k-points of its own for the field's response): 63 s on 16 vCPUs (AMD EPYC)."]}}